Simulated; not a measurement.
{"formula": "GeAs", "space_group": "R3m", "property": "Bader charges", "method": {"name": "r²SCAN+rVV10, with Bader's analysis of the density", "program": "our DFT code", "known_error": "In our tests on over 100 crystals, our DFT code's and VASP's mean charges of an element differed by 0.01 e in the median, and by about 0.3 e at most, in perchlorates, where our DFT code's match a calculation with all the electrons."}, "notes": ["A Bader charge is not an oxidation state: in a salt it's usually smaller, and in an alloy it also counts how the atoms share the space.", "Our own script averages the atoms' charges, and gives any maximum of the density on a bond between two like atoms of a non-metal or metalloid to those atoms.", "Electrons between the atoms, as in an electride, count as an atom's unless the density has a maximum there."], "caution": "The crystal's structure or ground state is in some doubt; see the notes after the results.", "structure": {"cell": {"a": 3.765, "c": 23.579}, "sites": [["Ge", "3a", 0, 0, 0], ["Ge", "3a", 0, 0, 0.104], ["As", "3a", 0, 0, 0.2858], ["As", "3a", 0, 0, 0.485]], "relaxed_in": "r²SCAN+rVV10", "starting_structure": "a calculated one from the Alexandria database"}, "values": {"mean_charges_e": {"Ge": 0.32, "As": -0.32}, "mean_basin_volumes_Å3": {"Ge": 20.1, "As": 28.1}}, "ground_state": {"method": "r²SCAN+rVV10", "program": "our DFT code", "energy_above_hull_meV_per_atom": 20, "magnetic_order": "none"}, "notes_on_the_results": {"notes": ["The remaining notes are on the crystal's structure and ground state.", "The crystal's relaxation began in space group Cm with 4 atoms in the primitive cell, and ended within 0.03 Å of the higher symmetry of space group R3m.", "The crystal lies 20 meV per atom above another structure of this formula, one from the Materials Project in space group C2/m.", "The ground state's bands, in r²SCAN+rVV10, touch or overlap only slightly, and that functional can close a real gap."]}, "run_times": {"this_property": ["Our DFT code, r²SCAN+rVV10 single point with Bader charges (4 atoms, 2,268 k-points): 69 s on 4 vCPUs (AMD EPYC)."]}}